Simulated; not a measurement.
{"subject": "A step of wet etching: the Si–N bond of Si(NH₂)₃–NH₂, attacked in water by H₃PO₄, with 2 further water molecules", "context": "The cluster is a free molecule that stands for one site of silicon nitride, with no lattice to hold it. The etchant is met in hot phosphoric acid. Clusters and etchants are crossed systematically, so this needn't be a workable etch, and one step's rate isn't a film's etch rate.", "cluster_smiles": "N[Si:1](N)(N)[NH2:2]", "etchant_smiles": "[OH:3]P(O)(O)=O", "numbered_atoms": "1 is the centre, 2 leaves it, and 3 or an atom like it attacks. Protons on N, O, S and halogens are free to move, so the names are of the starting forms.", "total_charge": 0, "method": {"search": "A learned potential (OrbMol-v2), with a correction for the solvent that we fitted to DFT, searched at random for the complexes, intermediates and saddles, with protons passing directly or by way of the other molecules. It kept only paths on which the named etchant breaks the named bond, though a water may bind the centre too, and which leave the cluster's other bonds whole. So an attack by another of the molecules, on another bond or on a capping group may be faster. Most of that search ran on a quicker network that we taught to copy the potential, which then refined the lowest. All structures are closed shells, so no path by way of radicals, or of the solid's own electrons and holes, was searched.", "structures_and_vibrations": "B3LYP-D4 in PySCF, in a C-PCM continuum of water with SMD's radii (but at least 2 Å for metals), then converged the lowest candidates, followed each saddle downhill to both its ends by relaxations in short steps, and gave the vibrations, by differences of its forces. Its basis is def2-SVP on H to F, and def2-TZVP on heavier atoms without the main groups' f functions, with diffuse functions on N, chalcogens and halogens. Every structure, vibration and energy here is from DFT or beyond. ", "energies": "Final energies are single points by PySCF, in the def2-TZVPD basis with density fitting, in SMD's continuum of water at 25 °C, with SMD18's radii for Br and I and at least 2 Å for each metal. Elements past Kr have def2's scalar-relativistic core potentials, and there is no other relativity, no spin–orbit coupling and no counterpoise correction. The second continuum is C-PCM, with 1.2 times the van der Waals radii (1.32 Å for H, and at least 2.4 Å for metals) and no surface tensions. The values in a vacuum are on the same structures. There most ions with two or more negative charges don't bind their last electrons, which only the basis holds in. CCSD(T) is a composite estimate of its basis limit in a vacuum, with ωB97M-V's solvation energy added: Hartree–Fock in quadruple zeta, MP2's correlation extrapolated from triple and quadruple zeta (both by PySCF), and Psi4's DLPNO-CCSD(T) less its local MP2 in triple zeta, with its normal cut-offs, but for a tight one on pairs and looser ones on triples. The bases are jun-cc-pV(n+d)Z for H, B to F and Al to Cl, cc-pwCVnZ for the d block, and aug-cc-pwCVnZ less its highest diffuse shell for the heavier p block, with core potentials from Cu on. The d block's outer cores and the heavier p block's d shells are correlated, and other cores are frozen. On 14 small reactions of ours, the local approximation was 0.014 eV (0.6% of their mean size) from canonical CCSD(T) on average, and at most 0.04 eV (3%), and bound every complex a little too weakly.", "charges_and_bond_orders": "Charges, Wiberg's bond orders (both in intrinsic atomic orbitals) and frontier levels are ωB97M-V's in SMD. Atoms are numbered by their lines in that point's own structure, and angles are in degrees.", "free_energies": "A free energy adds to each method's energy the zero-point and thermal terms of a rigid rotor and harmonic oscillator, with Grimme's free-rotor entropy for soft modes, at 1 mol/L. Each state is the lowest arrangement that was found for it, with no symmetry number or entropy of conformers, so values are for one bond. Changes of conformer and of hydrogen bonds, the moves of protons away from an intermediate's centre or within the reactants' and products' complexes, and a metal's uptake of water are all taken to be fast.", "barriers_and_rates": "The barrier is the largest rise in free energy along the path, from the separate reactants, their complex, or any intermediate that is reached before that rise's top. B3LYP-D4, with estimated thermal terms, judges which minima off the path are so reached. But where such a minimum seemed deep enough to raise the barrier, and its way in lay within about 30 kJ/mol of that top, ωB97M-V at 25 °C settles it for all methods. Every method's barrier is along the path that is lowest by ωB97M-V, which needn't be its own lowest. Rates are Eyring's, with no tunnelling or recrossing. The continuum is that of pure water at 25 °C at every temperature, which is a rough stand-in for a hot or concentrated bath, and its own entropy is counted in the energy. Bringing molecules together costs a gas's entropy here, so a barrier from the separate reactants probably grows too fast with temperature, by roughly 15 kJ/mol in 100 K, and these rates give no reliable activation energy."}, "known_errors": "These calculations missed their check against measurements, in every method. On 31 measured rates of molecules in water, ωB97M-V's barriers are 13 kJ/mol (17%) off on average, which is over a hundredfold in rate. It orders 49 of 53 clearly different pairs of molecules' rates rightly, but its differences are about as far off as the measured ones are large. Against 19 etch rates of Si, Ge and their compounds, each taken as one site's barrier, it's 27 kJ/mol (30%) off, and orders only 16 of 21 clear pairs rightly, so it doesn't predict selectivities. Its 22 activation energies are 30 kJ/mol (51%) too low on average. No molecule tested an oxidation, fluoride's attack on Si, or any bond of Si or Ge but Si–O, and nothing tested HfO₂, ZrO₂, a low-k film or any III–V compound but AlN. For Si–N bonds, ωB97M-V's barriers are 38 kJ/mol (40%) too low on average against six etch rates of silicon nitride, and they wrongly make it faster than silica in dilute HF. In our own tests, three new searches in place of the one, with an earlier and less thorough way of following them up, moved 102 barriers by 4 kJ/mol (6%) on average, 13 of them by over 10, and by at most 26. Converging and vibrating the structures again in a triple-zeta basis on every atom moved 21 smaller cases' barriers by 1.2 kJ/mol (1.4%) on average, and by at most 4. The forces leave out the grid's response. Adding it, on a finer grid, moved 34 structures' free energies by 0.3 kJ/mol on average (0.4% of a typical barrier), and by at most 3.", "separate_reactants": {"about": "The zero of every level is the cluster alone at 1 mol/L, and the etchant together with its waters at 1 mol/L, each in the continuum. The etchant's waters are arranged as in a further search, for forms with fewer hydrogen bonds, whose softer vibrations lower the free energy. ", "cluster": {"centre": "Si2", "centre's_charge": 1.73, "centre's_neighbours": [{"atoms": "Si2–N5", "group": "NH₂, which leaves", "length_ang": 1.724, "bond_order": 0.8, "charge": -1.06, "hydrogen_bonds_accepted": 0}, {"atoms": "Si2–N1", "group": "NH₂", "length_ang": 1.724, "bond_order": 0.8, "charge": -1.06, "hydrogen_bonds_accepted": 0, "angle_from_the_leaving_atom": 103}, {"atoms": "Si2–N3", "group": "NH₂", "length_ang": 1.724, "bond_order": 0.8, "charge": -1.06, "hydrogen_bonds_accepted": 0, "angle_from_the_leaving_atom": 103}, {"atoms": "Si2–N4", "group": "NH₂", "length_ang": 1.724, "bond_order": 0.8, "charge": -1.06, "hydrogen_bonds_accepted": 0, "angle_from_the_leaving_atom": 123}], "highest_filled_eV": -9.204, "lowest_empty_eV": 0.841}, "etchant_with_its_waters": {"molecules": "H₃PO₄ + 2 H₂O", "highest_filled_eV": -11.094}}, "mechanism": "associative: the centre takes a new group, and the bond breaks afterwards", "lowest_path_found": [{"point": "the reactants' complex", "molecules": "SiH₉N₄⁺ + H₂PO₄⁻ + 2 H₂O", "free_energy_at_25_C_kJ_per_mol": {"ωB97M-V": -19.0, "PBE0-D3(BJ)": -32.1, "r²SCAN-D4": -30.7, "LC-ωPBE-D3(BJ)": -25.2, "ωB97M-V in C-PCM": -10.6}, "energy_without_thermal_terms_by_ωB97M-V_kJ_per_mol": -94.6, "centre": "Si2", "centre's_charge": 1.78, "centre's_neighbours": [{"atoms": "Si2–N5", "group": "NH₃, which leaves", "length_ang": 1.841, "bond_order": 0.55, "charge": -0.81, "hydrogen_bonds_accepted": 0}, {"atoms": "Si2–N1", "group": "NH₂", "length_ang": 1.693, "bond_order": 0.88, "charge": -1.04, "hydrogen_bonds_accepted": 0, "angle_from_the_leaving_atom": 103}, {"atoms": "Si2–N3", "group": "NH₂", "length_ang": 1.73, "bond_order": 0.77, "charge": -1.01, "hydrogen_bonds_accepted": 1, "angle_from_the_leaving_atom": 99}, {"atoms": "Si2–N4", "group": "NH₂", "length_ang": 1.682, "bond_order": 0.91, "charge": -1.04, "hydrogen_bonds_accepted": 0, "angle_from_the_leaving_atom": 113}]}, {"point": "saddle 1", "what": "Between the two ends of its descents, Si2–O9 forms and H21 moves from O6 to N3.", "unstable_mode_per_cm": "37i", "that_mode_mostly_changes": ["Si2–O9"], "free_energy_at_25_C_kJ_per_mol": {"ωB97M-V": 0.2, "PBE0-D3(BJ)": -7.9, "r²SCAN-D4": -8.2, "LC-ωPBE-D3(BJ)": -5.7, "ωB97M-V in C-PCM": 18.8}, "energy_without_thermal_terms_by_ωB97M-V_kJ_per_mol": -75.3, "centre": "Si2", "centre's_charge": 1.77, "centre's_neighbours": [{"atoms": "Si2–N5", "group": "NH₃, which leaves", "length_ang": 1.873, "bond_order": 0.53, "charge": -0.78, "hydrogen_bonds_accepted": 0}, {"atoms": "Si2–N1", "group": "NH₂", "length_ang": 1.715, "bond_order": 0.81, "charge": -1.02, "hydrogen_bonds_accepted": 1, "angle_from_the_leaving_atom": 99}, {"atoms": "Si2–N3", "group": "NH₂", "length_ang": 1.716, "bond_order": 0.8, "charge": -1.0, "hydrogen_bonds_accepted": 1, "angle_from_the_leaving_atom": 106}, {"atoms": "Si2–N4", "group": "NH₂", "length_ang": 1.69, "bond_order": 0.89, "charge": -1.04, "hydrogen_bonds_accepted": 0, "angle_from_the_leaving_atom": 100}, {"atoms": "Si2–O9", "group": "O(P)", "length_ang": 2.82, "bond_order": 0.07, "charge": -1.06, "hydrogen_bonds_accepted": 1, "angle_from_the_leaving_atom": 168}]}, {"point": "intermediate 1", "what": "an adduct", "molecules": "SiH₁₁PN₄O₄ + 2 H₂O", "free_energy_at_25_C_kJ_per_mol": {"ωB97M-V": -82.0, "PBE0-D3(BJ)": -91.3, "r²SCAN-D4": -94.0, "LC-ωPBE-D3(BJ)": -91.7, "ωB97M-V in C-PCM": -67.8}, "energy_without_thermal_terms_by_ωB97M-V_kJ_per_mol": -178.3, "centre": "Si2", "centre's_charge": 1.74, "centre's_neighbours": [{"atoms": "Si2–N5", "group": "NH₃, which leaves", "length_ang": 1.972, "bond_order": 0.44, "charge": -0.76, "hydrogen_bonds_accepted": 0}, {"atoms": "Si2–N1", "group": "NH₃", "length_ang": 1.953, "bond_order": 0.46, "charge": -0.77, "hydrogen_bonds_accepted": 0, "angle_from_the_leaving_atom": 177}, {"atoms": "Si2–N3", "group": "NH₂", "length_ang": 1.706, "bond_order": 0.85, "charge": -1.04, "hydrogen_bonds_accepted": 0, "angle_from_the_leaving_atom": 90}, {"atoms": "Si2–N4", "group": "NH₂", "length_ang": 1.742, "bond_order": 0.76, "charge": -1.01, "hydrogen_bonds_accepted": 1, "angle_from_the_leaving_atom": 90}, {"atoms": "Si2–O10", "group": "O(P)", "length_ang": 1.684, "bond_order": 0.63, "charge": -1.0, "hydrogen_bonds_accepted": 0, "angle_from_the_leaving_atom": 87}]}, {"point": "saddle 2", "what": "Between the two ends of its descents, Si2–N5 breaks.", "unstable_mode_per_cm": "98i", "that_mode_mostly_changes": ["Si2–N5"], "free_energy_at_25_C_kJ_per_mol": {"ωB97M-V": -37.4, "PBE0-D3(BJ)": -41.8, "r²SCAN-D4": -44.9, "LC-ωPBE-D3(BJ)": -39.2, "ωB97M-V in C-PCM": -24.9}, "energy_without_thermal_terms_by_ωB97M-V_kJ_per_mol": -113.9, "centre": "Si2", "centre's_charge": 1.83, "centre's_neighbours": [{"atoms": "Si2–N5", "group": "NH₃, which leaves", "length_ang": 2.985, "bond_order": 0.07, "charge": -0.86, "hydrogen_bonds_accepted": 0}, {"atoms": "Si2–N1", "group": "NH₃", "length_ang": 1.862, "bond_order": 0.53, "charge": -0.79, "hydrogen_bonds_accepted": 0, "angle_from_the_leaving_atom": 166}, {"atoms": "Si2–N3", "group": "NH₂", "length_ang": 1.681, "bond_order": 0.88, "charge": -1.05, "hydrogen_bonds_accepted": 0, "angle_from_the_leaving_atom": 88}, {"atoms": "Si2–N4", "group": "NH₂", "length_ang": 1.7, "bond_order": 0.84, "charge": -1.02, "hydrogen_bonds_accepted": 1, "angle_from_the_leaving_atom": 75}, {"atoms": "Si2–O10", "group": "O(P)", "length_ang": 1.624, "bond_order": 0.74, "charge": -0.98, "hydrogen_bonds_accepted": 0, "angle_from_the_leaving_atom": 74}]}, {"point": "the products' complex", "molecules": "SiH₉PN₃O₅⁻ + NH₄⁺ + H₂O", "free_energy_at_25_C_kJ_per_mol": {"ωB97M-V": -127.2, "PBE0-D3(BJ)": -133.9, "r²SCAN-D4": -142.9, "LC-ωPBE-D3(BJ)": -137.3, "ωB97M-V in C-PCM": -102.2}, "energy_without_thermal_terms_by_ωB97M-V_kJ_per_mol": -225.5, "centre": "Si2", "centre's_charge": 1.79, "centre's_neighbours": [{"atoms": "Si2–N5", "group": "NH₄, which leaves", "length_ang": 4.086, "bond_order": 0, "charge": -0.62, "hydrogen_bonds_accepted": 0}, {"atoms": "Si2–N1", "group": "NH₃", "length_ang": 1.942, "bond_order": 0.45, "charge": -0.77, "hydrogen_bonds_accepted": 0}, {"atoms": "Si2–N3", "group": "NH₂", "length_ang": 1.708, "bond_order": 0.84, "charge": -1.04, "hydrogen_bonds_accepted": 0}, {"atoms": "Si2–N4", "group": "NH₃", "length_ang": 1.966, "bond_order": 0.45, "charge": -0.77, "hydrogen_bonds_accepted": 0}, {"atoms": "Si2–O9", "group": "O(P)", "length_ang": 1.666, "bond_order": 0.66, "charge": -1.02, "hydrogen_bonds_accepted": 0}, {"atoms": "Si2–O11", "group": "OH", "length_ang": 1.669, "bond_order": 0.71, "charge": -0.92, "hydrogen_bonds_accepted": 0}]}], "barrier": {"at_25_C_kJ_per_mol": {"ωB97M-V": 44.7, "PBE0-D3(BJ)": 49.5, "r²SCAN-D4": 49.2, "LC-ωPBE-D3(BJ)": 52.5, "ωB97M-V in C-PCM": 42.9}, "range_over_the_methods_kJ_per_mol": 9.6, "that_range_as_percent_of_ωB97M-V's_barrier": 21, "by_ωB97M-V_it_runs": "from intermediate 1 to saddle 2", "its_parts_by_ωB97M-V_kJ_per_mol": {"energy_in_a_vacuum": 18.6, "the_continuum": 45.7, "zero_point_energy": -14.2, "thermal_enthalpy": 4.2, "minus_T_times_entropy": -9.7}, "the_same_rise_by_the_structures'_B3LYP-D4_kJ_per_mol": 33.8}, "rates": [{"celsius": 25, "barrier_by_ωB97M-V_kJ_per_mol": 44.7, "log10_of_the_rate_per_second_with_1_mol_per_L_of_etchant": {"ωB97M-V": 5.0, "PBE0-D3(BJ)": 4.1, "r²SCAN-D4": 4.2, "LC-ωPBE-D3(BJ)": 3.6, "ωB97M-V in C-PCM": 5.3}}, {"celsius": 80, "barrier_by_ωB97M-V_kJ_per_mol": 43.3, "log10_of_the_rate_per_second_with_1_mol_per_L_of_etchant": {"ωB97M-V": 6.5, "PBE0-D3(BJ)": 5.7, "r²SCAN-D4": 5.8, "LC-ωPBE-D3(BJ)": 5.3, "ωB97M-V in C-PCM": 6.7}}, {"celsius": 160, "barrier_by_ωB97M-V_kJ_per_mol": 41.2, "log10_of_the_rate_per_second_with_1_mol_per_L_of_etchant": {"ωB97M-V": 8.0, "PBE0-D3(BJ)": 7.4, "r²SCAN-D4": 7.4, "LC-ωPBE-D3(BJ)": 7.0, "ωB97M-V in C-PCM": 7.4}}], "another_path": {"mechanism": "associative: the centre takes a new group, and the bond breaks afterwards", "points": ["the reactants' complex", {"point": "saddle 3", "what": "Between the two ends of its descents, Si2–O11 forms.", "unstable_mode_per_cm": "96i", "that_mode_mostly_changes": ["Si2–O11"], "free_energy_at_25_C_kJ_per_mol": {"ωB97M-V": 4.2, "PBE0-D3(BJ)": -4.5, "r²SCAN-D4": -5.9, "LC-ωPBE-D3(BJ)": -0.8, "ωB97M-V in C-PCM": 21.1}, "energy_without_thermal_terms_by_ωB97M-V_kJ_per_mol": -80.9, "centre": "Si2", "centre's_charge": 1.75, "centre's_neighbours": [{"atoms": "Si2–N5", "group": "NH₂, which leaves", "length_ang": 1.738, "bond_order": 0.77, "charge": -0.99, "hydrogen_bonds_accepted": 1}, {"atoms": "Si2–N1", "group": "NH₂", "length_ang": 1.731, "bond_order": 0.79, "charge": -1.0, "hydrogen_bonds_accepted": 1, "angle_from_the_leaving_atom": 117}, {"atoms": "Si2–N3", "group": "NH₂", "length_ang": 1.701, "bond_order": 0.86, "charge": -1.04, "hydrogen_bonds_accepted": 0, "angle_from_the_leaving_atom": 121}, {"atoms": "Si2–N4", "group": "NH₃", "length_ang": 1.862, "bond_order": 0.55, "charge": -0.79, "hydrogen_bonds_accepted": 0, "angle_from_the_leaving_atom": 95}, {"atoms": "Si2–O11", "group": "OH₂", "length_ang": 2.511, "bond_order": 0.14, "charge": -0.77, "hydrogen_bonds_accepted": 0, "angle_from_the_leaving_atom": 80}]}, {"point": "intermediate 2", "what": "an adduct", "molecules": "SiH₁₁N₄O⁺ + H₂PO₄⁻ + H₂O", "free_energy_at_25_C_kJ_per_mol": {"ωB97M-V": -25.7, "PBE0-D3(BJ)": -37.8, "r²SCAN-D4": -40.8, "LC-ωPBE-D3(BJ)": -35.7, "ωB97M-V in C-PCM": -10.9}, "energy_without_thermal_terms_by_ωB97M-V_kJ_per_mol": -108.9, "centre": "Si2", "centre's_charge": 1.72, "centre's_neighbours": [{"atoms": "Si2–N5", "group": "NH₂, which leaves", "length_ang": 1.76, "bond_order": 0.73, "charge": -1.0, "hydrogen_bonds_accepted": 1}, {"atoms": "Si2–N1", "group": "NH₂", "length_ang": 1.764, "bond_order": 0.72, "charge": -0.99, "hydrogen_bonds_accepted": 1, "angle_from_the_leaving_atom": 115}, {"atoms": "Si2–N3", "group": "NH₂", "length_ang": 1.711, "bond_order": 0.84, "charge": -1.04, "hydrogen_bonds_accepted": 0, "angle_from_the_leaving_atom": 123}, {"atoms": "Si2–N4", "group": "NH₃", "length_ang": 1.984, "bond_order": 0.44, "charge": -0.77, "hydrogen_bonds_accepted": 0, "angle_from_the_leaving_atom": 90}, {"atoms": "Si2–O11", "group": "OH₂", "length_ang": 1.869, "bond_order": 0.43, "charge": -0.73, "hydrogen_bonds_accepted": 0, "angle_from_the_leaving_atom": 88}], "imaginary_modes_counted_as_real_per_cm": ["46i"]}, {"point": "saddle 4", "what": "Between the two ends of its descents, H25 moves from O10 to N1 and H26 moves from O11 to O6.", "unstable_mode_per_cm": "637i", "that_mode_mostly_changes": ["O6–H26", "O11–H26"], "free_energy_at_25_C_kJ_per_mol": {"ωB97M-V": -30.1, "PBE0-D3(BJ)": -45.7, "r²SCAN-D4": -50.8, "LC-ωPBE-D3(BJ)": -42.3, "ωB97M-V in C-PCM": -22.5}, "energy_without_thermal_terms_by_ωB97M-V_kJ_per_mol": -101.2, "note": "By ωB97M-V, with the thermal terms, it lies under a neighbouring minimum, and so is no barrier from that side.", "centre": "Si2", "centre's_charge": 1.73, "centre's_neighbours": [{"atoms": "Si2–N5", "group": "NH₂, which leaves", "length_ang": 1.766, "bond_order": 0.71, "charge": -0.99, "hydrogen_bonds_accepted": 1}, {"atoms": "Si2–N1", "group": "NH₂", "length_ang": 1.77, "bond_order": 0.71, "charge": -0.99, "hydrogen_bonds_accepted": 1, "angle_from_the_leaving_atom": 115}, {"atoms": "Si2–N3", "group": "NH₂", "length_ang": 1.711, "bond_order": 0.85, "charge": -1.04, "hydrogen_bonds_accepted": 0, "angle_from_the_leaving_atom": 123}, {"atoms": "Si2–N4", "group": "NH₃", "length_ang": 1.996, "bond_order": 0.43, "charge": -0.77, "hydrogen_bonds_accepted": 0, "angle_from_the_leaving_atom": 90}, {"atoms": "Si2–O11", "group": "OH₂", "length_ang": 1.841, "bond_order": 0.47, "charge": -0.77, "hydrogen_bonds_accepted": 0, "angle_from_the_leaving_atom": 88}], "other_changing_bonds": [{"atoms": "O6–H26", "length_ang": 1.232, "bond_order": 0.4}, {"atoms": "O10–H25", "length_ang": 1.033, "bond_order": 0.65}, {"atoms": "O11–H26", "length_ang": 1.186, "bond_order": 0.44}], "other_imaginary_modes_counted_as_real_per_cm": ["46i"]}, {"point": "intermediate 3", "what": "an adduct", "molecules": "SiH₁₁N₄O⁺ + H₂PO₄⁻ + H₂O", "free_energy_at_25_C_kJ_per_mol": {"ωB97M-V": -79.2, "PBE0-D3(BJ)": -87.4, "r²SCAN-D4": -93.2, "LC-ωPBE-D3(BJ)": -87.2, "ωB97M-V in C-PCM": -64.9}, "energy_without_thermal_terms_by_ωB97M-V_kJ_per_mol": -176.9, "note": "It's the same molecule as intermediate 7, but for its conformer and any protons away from the centre, with a like group named as the one that leaves. So no saddle need be crossed between them.", "centre": "Si2", "centre's_charge": 1.74, "centre's_neighbours": [{"atoms": "Si2–N5", "group": "NH₂, which leaves", "length_ang": 1.76, "bond_order": 0.72, "charge": -1.0, "hydrogen_bonds_accepted": 1}, {"atoms": "Si2–N1", "group": "NH₃", "length_ang": 1.963, "bond_order": 0.46, "charge": -0.77, "hydrogen_bonds_accepted": 0, "angle_from_the_leaving_atom": 89}, {"atoms": "Si2–N3", "group": "NH₂", "length_ang": 1.708, "bond_order": 0.85, "charge": -1.04, "hydrogen_bonds_accepted": 0, "angle_from_the_leaving_atom": 124}, {"atoms": "Si2–N4", "group": "NH₃", "length_ang": 1.969, "bond_order": 0.44, "charge": -0.76, "hydrogen_bonds_accepted": 0, "angle_from_the_leaving_atom": 90}, {"atoms": "Si2–O11", "group": "OH", "length_ang": 1.677, "bond_order": 0.69, "charge": -0.9, "hydrogen_bonds_accepted": 1, "angle_from_the_leaving_atom": 115}]}, {"point": "saddle 5", "what": "Between the two ends of its descents, H20 moves from O6 to N5.", "unstable_mode_per_cm": "707i", "that_mode_mostly_changes": ["O6–H20", "N5–H20"], "free_energy_at_25_C_kJ_per_mol": {"ωB97M-V": -55.4, "PBE0-D3(BJ)": -71.9, "r²SCAN-D4": -77.2, "LC-ωPBE-D3(BJ)": -69.7, "ωB97M-V in C-PCM": -26.0}, "energy_without_thermal_terms_by_ωB97M-V_kJ_per_mol": -148.0, "centre": "Si2", "centre's_charge": 1.77, "centre's_neighbours": [{"atoms": "Si2–N5", "group": "NH₃, which leaves", "length_ang": 1.819, "bond_order": 0.62, "charge": -0.87, "hydrogen_bonds_accepted": 0}, {"atoms": "Si2–N1", "group": "NH₃", "length_ang": 1.939, "bond_order": 0.47, "charge": -0.77, "hydrogen_bonds_accepted": 0, "angle_from_the_leaving_atom": 89}, {"atoms": "Si2–N3", "group": "NH₂", "length_ang": 1.73, "bond_order": 0.8, "charge": -1.0, "hydrogen_bonds_accepted": 1, "angle_from_the_leaving_atom": 120}, {"atoms": "Si2–N4", "group": "NH₃", "length_ang": 1.947, "bond_order": 0.48, "charge": -0.78, "hydrogen_bonds_accepted": 0, "angle_from_the_leaving_atom": 88}, {"atoms": "Si2–O11", "group": "OH", "length_ang": 1.655, "bond_order": 0.76, "charge": -0.9, "hydrogen_bonds_accepted": 0, "angle_from_the_leaving_atom": 115}], "other_changing_bonds": [{"atoms": "N5–H20", "length_ang": 1.22, "bond_order": 0.5}, {"atoms": "O6–H20", "length_ang": 1.296, "bond_order": 0.35}]}, {"point": "intermediate 4", "what": "an adduct", "molecules": "SiH₁₂N₄O²⁺ + HPO₄²⁻ + H₂O", "free_energy_at_25_C_kJ_per_mol": {"ωB97M-V": -64.5, "PBE0-D3(BJ)": -76.4, "r²SCAN-D4": -81.7, "LC-ωPBE-D3(BJ)": -76.3, "ωB97M-V in C-PCM": -39.5}, "energy_without_thermal_terms_by_ωB97M-V_kJ_per_mol": -163.2, "note": "It's the same molecule as intermediate 8, but for its conformer and any protons away from the centre, with a like group named as the one that leaves. So no saddle need be crossed between them.", "centre": "Si2", "centre's_charge": 1.76, "centre's_neighbours": [{"atoms": "Si2–N5", "group": "NH₃, which leaves", "length_ang": 1.964, "bond_order": 0.46, "charge": -0.77, "hydrogen_bonds_accepted": 0}, {"atoms": "Si2–N1", "group": "NH₃", "length_ang": 1.947, "bond_order": 0.46, "charge": -0.77, "hydrogen_bonds_accepted": 0, "angle_from_the_leaving_atom": 175}, {"atoms": "Si2–N3", "group": "NH₂", "length_ang": 1.694, "bond_order": 0.9, "charge": -1.03, "hydrogen_bonds_accepted": 0, "angle_from_the_leaving_atom": 91}, {"atoms": "Si2–N4", "group": "NH₃", "length_ang": 1.865, "bond_order": 0.54, "charge": -0.8, "hydrogen_bonds_accepted": 0, "angle_from_the_leaving_atom": 87}, {"atoms": "Si2–O11", "group": "OH", "length_ang": 1.634, "bond_order": 0.78, "charge": -0.96, "hydrogen_bonds_accepted": 0, "angle_from_the_leaving_atom": 92}]}, {"point": "saddle 6", "what": "Between the two ends of its descents, Si2–O9 forms.", "unstable_mode_per_cm": "72i", "that_mode_mostly_changes": ["Si2–O9"], "free_energy_at_25_C_kJ_per_mol": {"ωB97M-V": -25.2, "PBE0-D3(BJ)": -33.3, "r²SCAN-D4": -38.9, "LC-ωPBE-D3(BJ)": -35.2, "ωB97M-V in C-PCM": -0.1}, "energy_without_thermal_terms_by_ωB97M-V_kJ_per_mol": -124.1, "centre": "Si2", "centre's_charge": 1.77, "centre's_neighbours": [{"atoms": "Si2–N5", "group": "NH₃, which leaves", "length_ang": 1.929, "bond_order": 0.49, "charge": -0.76, "hydrogen_bonds_accepted": 0}, {"atoms": "Si2–N1", "group": "NH₃", "length_ang": 1.915, "bond_order": 0.49, "charge": -0.77, "hydrogen_bonds_accepted": 0, "angle_from_the_leaving_atom": 142}, {"atoms": "Si2–N3", "group": "NH₂", "length_ang": 1.698, "bond_order": 0.85, "charge": -1.05, "hydrogen_bonds_accepted": 0, "angle_from_the_leaving_atom": 108}, {"atoms": "Si2–N4", "group": "NH₃", "length_ang": 1.926, "bond_order": 0.51, "charge": -0.78, "hydrogen_bonds_accepted": 0, "angle_from_the_leaving_atom": 85}, {"atoms": "Si2–O9", "group": "O(P)", "length_ang": 2.813, "bond_order": 0.08, "charge": -1.07, "hydrogen_bonds_accepted": 2, "angle_from_the_leaving_atom": 76}, {"atoms": "Si2–O11", "group": "OH", "length_ang": 1.675, "bond_order": 0.71, "charge": -0.94, "hydrogen_bonds_accepted": 0, "angle_from_the_leaving_atom": 91}]}, {"point": "intermediate 5", "what": "an adduct", "molecules": "SiH₁₃PN₄O₅ + H₂O", "free_energy_at_25_C_kJ_per_mol": {"ωB97M-V": -103.5, "PBE0-D3(BJ)": -112.7, "r²SCAN-D4": -119.0, "LC-ωPBE-D3(BJ)": -118.2, "ωB97M-V in C-PCM": -80.6}, "energy_without_thermal_terms_by_ωB97M-V_kJ_per_mol": -200.8, "centre": "Si2", "centre's_charge": 1.73, "centre's_neighbours": [{"atoms": "Si2–N5", "group": "NH₃, which leaves", "length_ang": 1.963, "bond_order": 0.46, "charge": -0.76, "hydrogen_bonds_accepted": 0}, {"atoms": "Si2–N1", "group": "NH₃", "length_ang": 1.956, "bond_order": 0.47, "charge": -0.76, "hydrogen_bonds_accepted": 0, "angle_from_the_leaving_atom": 87}, {"atoms": "Si2–N3", "group": "NH₃", "length_ang": 1.964, "bond_order": 0.45, "charge": -0.75, "hydrogen_bonds_accepted": 0, "angle_from_the_leaving_atom": 177}, {"atoms": "Si2–N4", "group": "NH₂", "length_ang": 1.835, "bond_order": 0.63, "charge": -0.95, "hydrogen_bonds_accepted": 1, "angle_from_the_leaving_atom": 90}, {"atoms": "Si2–O9", "group": "O(P)", "length_ang": 1.768, "bond_order": 0.54, "charge": -1.02, "hydrogen_bonds_accepted": 0, "angle_from_the_leaving_atom": 93}, {"atoms": "Si2–O11", "group": "OH", "length_ang": 1.731, "bond_order": 0.61, "charge": -0.95, "hydrogen_bonds_accepted": 0, "angle_from_the_leaving_atom": 90}]}, {"point": "saddle 7", "what": "Between the two ends of its descents, H13 moves from O6 to N1.", "unstable_mode_per_cm": "633i", "that_mode_mostly_changes": ["N1–H13", "O6–H13"], "free_energy_at_25_C_kJ_per_mol": {"ωB97M-V": -93.3, "PBE0-D3(BJ)": -103.6, "r²SCAN-D4": -111.1, "LC-ωPBE-D3(BJ)": -110.6, "ωB97M-V in C-PCM": -62.9}, "energy_without_thermal_terms_by_ωB97M-V_kJ_per_mol": -188.4, "centre": "Si2", "centre's_charge": 1.73, "centre's_neighbours": [{"atoms": "Si2–N5", "group": "NH₃, which leaves", "length_ang": 1.98, "bond_order": 0.45, "charge": -0.76, "hydrogen_bonds_accepted": 0}, {"atoms": "Si2–N1", "group": "NH₂", "length_ang": 1.843, "bond_order": 0.61, "charge": -0.92, "hydrogen_bonds_accepted": 1, "angle_from_the_leaving_atom": 174}, {"atoms": "Si2–N3", "group": "NH₃", "length_ang": 1.975, "bond_order": 0.46, "charge": -0.76, "hydrogen_bonds_accepted": 0, "angle_from_the_leaving_atom": 86}, {"atoms": "Si2–N4", "group": "NH₃", "length_ang": 1.973, "bond_order": 0.45, "charge": -0.76, "hydrogen_bonds_accepted": 0, "angle_from_the_leaving_atom": 85}, {"atoms": "Si2–O10", "group": "O(P)", "length_ang": 1.743, "bond_order": 0.58, "charge": -1.02, "hydrogen_bonds_accepted": 0, "angle_from_the_leaving_atom": 87}, {"atoms": "Si2–O11", "group": "OH", "length_ang": 1.719, "bond_order": 0.62, "charge": -0.92, "hydrogen_bonds_accepted": 1, "angle_from_the_leaving_atom": 91}], "other_changing_bonds": [{"atoms": "N1–H13", "length_ang": 1.401, "bond_order": 0.34}, {"atoms": "O6–H13", "length_ang": 1.137, "bond_order": 0.51}], "other_imaginary_modes_counted_as_real_per_cm": ["52i"]}, {"point": "intermediate 6", "what": "an adduct", "molecules": "SiH₁₃PN₄O₅ + H₂O", "free_energy_at_25_C_kJ_per_mol": {"ωB97M-V": -115.5, "PBE0-D3(BJ)": -123.7, "r²SCAN-D4": -129.7, "LC-ωPBE-D3(BJ)": -131.7, "ωB97M-V in C-PCM": -78.4}, "energy_without_thermal_terms_by_ωB97M-V_kJ_per_mol": -225.6, "centre": "Si2", "centre's_charge": 1.75, "centre's_neighbours": [{"atoms": "Si2–N5", "group": "NH₃, which leaves", "length_ang": 1.946, "bond_order": 0.48, "charge": -0.76, "hydrogen_bonds_accepted": 0}, {"atoms": "Si2–N1", "group": "NH₃", "length_ang": 1.927, "bond_order": 0.49, "charge": -0.76, "hydrogen_bonds_accepted": 0, "angle_from_the_leaving_atom": 89}, {"atoms": "Si2–N3", "group": "NH₃", "length_ang": 1.961, "bond_order": 0.46, "charge": -0.76, "hydrogen_bonds_accepted": 0, "angle_from_the_leaving_atom": 179}, {"atoms": "Si2–N4", "group": "NH₃", "length_ang": 1.94, "bond_order": 0.49, "charge": -0.77, "hydrogen_bonds_accepted": 0, "angle_from_the_leaving_atom": 89}, {"atoms": "Si2–O9", "group": "O(P)", "length_ang": 1.719, "bond_order": 0.6, "charge": -1.03, "hydrogen_bonds_accepted": 0, "angle_from_the_leaving_atom": 93}, {"atoms": "Si2–O11", "group": "OH", "length_ang": 1.718, "bond_order": 0.63, "charge": -0.95, "hydrogen_bonds_accepted": 0, "angle_from_the_leaving_atom": 90}]}, {"point": "saddle 8", "what": "Between the two ends of its descents, Si2–N5 breaks and H16 moves from N4 to O8.", "unstable_mode_per_cm": "139i", "that_mode_mostly_changes": ["Si2–N5"], "free_energy_at_25_C_kJ_per_mol": {"ωB97M-V": -73.6, "PBE0-D3(BJ)": -77.5, "r²SCAN-D4": -84.2, "LC-ωPBE-D3(BJ)": -79.9, "ωB97M-V in C-PCM": -56.2}, "energy_without_thermal_terms_by_ωB97M-V_kJ_per_mol": -166.0, "centre": "Si2", "centre's_charge": 1.77, "centre's_neighbours": [{"atoms": "Si2–N5", "group": "NH₃, which leaves", "length_ang": 2.727, "bond_order": 0.13, "charge": -0.84, "hydrogen_bonds_accepted": 0}, {"atoms": "Si2–N1", "group": "NH₃", "length_ang": 1.937, "bond_order": 0.47, "charge": -0.77, "hydrogen_bonds_accepted": 0, "angle_from_the_leaving_atom": 86}, {"atoms": "Si2–N3", "group": "NH₃", "length_ang": 1.966, "bond_order": 0.45, "charge": -0.76, "hydrogen_bonds_accepted": 0, "angle_from_the_leaving_atom": 87}, {"atoms": "Si2–N4", "group": "NH₂", "length_ang": 1.765, "bond_order": 0.74, "charge": -0.99, "hydrogen_bonds_accepted": 1, "angle_from_the_leaving_atom": 79}, {"atoms": "Si2–O9", "group": "O(P)", "length_ang": 1.684, "bond_order": 0.63, "charge": -1.0, "hydrogen_bonds_accepted": 0, "angle_from_the_leaving_atom": 176}, {"atoms": "Si2–O11", "group": "OH", "length_ang": 1.682, "bond_order": 0.69, "charge": -0.92, "hydrogen_bonds_accepted": 0, "angle_from_the_leaving_atom": 77}]}, "the products' complex"], "barrier_at_25_C_kJ_per_mol": {"ωB97M-V": 54.0, "PBE0-D3(BJ)": 54.0, "r²SCAN-D4": 54.2, "LC-ωPBE-D3(BJ)": 52.0, "ωB97M-V in C-PCM": 64.8}}, "other_minima": [{"point": "intermediate 7", "what": "an adduct", "molecules": "SiH₁₁N₄O⁺ + H₂PO₄⁻ + H₂O", "free_energy_at_25_C_kJ_per_mol": {"ωB97M-V": -78.7, "PBE0-D3(BJ)": -86.8, "r²SCAN-D4": -92.5, "LC-ωPBE-D3(BJ)": -86.7, "ωB97M-V in C-PCM": -64.4}, "energy_without_thermal_terms_by_ωB97M-V_kJ_per_mol": -176.9, "note": "It's the same molecule as intermediate 3, but for its conformer and any protons away from the centre, with a like group named as the one that leaves. So no saddle need be crossed between them.", "centre": "Si2", "centre's_charge": 1.74, "centre's_neighbours": [{"atoms": "Si2–N5", "group": "NH₃, which leaves", "length_ang": 1.963, "bond_order": 0.46, "charge": -0.77, "hydrogen_bonds_accepted": 0}, {"atoms": "Si2–N1", "group": "NH₂", "length_ang": 1.708, "bond_order": 0.85, "charge": -1.04, "hydrogen_bonds_accepted": 0, "angle_from_the_leaving_atom": 92}, {"atoms": "Si2–N3", "group": "NH₂", "length_ang": 1.76, "bond_order": 0.73, "charge": -1.0, "hydrogen_bonds_accepted": 1, "angle_from_the_leaving_atom": 89}, {"atoms": "Si2–N4", "group": "NH₃", "length_ang": 1.969, "bond_order": 0.44, "charge": -0.76, "hydrogen_bonds_accepted": 0, "angle_from_the_leaving_atom": 177}, {"atoms": "Si2–O11", "group": "OH", "length_ang": 1.677, "bond_order": 0.69, "charge": -0.9, "hydrogen_bonds_accepted": 1, "angle_from_the_leaving_atom": 92}]}, {"point": "intermediate 8", "what": "an adduct", "molecules": "SiH₁₂N₄O²⁺ + HPO₄²⁻ + H₂O", "free_energy_at_25_C_kJ_per_mol": {"ωB97M-V": -64.4, "PBE0-D3(BJ)": -76.3, "r²SCAN-D4": -81.5, "LC-ωPBE-D3(BJ)": -76.2, "ωB97M-V in C-PCM": -39.6}, "energy_without_thermal_terms_by_ωB97M-V_kJ_per_mol": -162.9, "note": "It's the same molecule as intermediate 4, but for its conformer and any protons away from the centre, with a like group named as the one that leaves. So no saddle need be crossed between them.", "centre": "Si2", "centre's_charge": 1.77, "centre's_neighbours": [{"atoms": "Si2–N5", "group": "NH₂, which leaves", "length_ang": 1.694, "bond_order": 0.9, "charge": -1.03, "hydrogen_bonds_accepted": 0}, {"atoms": "Si2–N1", "group": "NH₃", "length_ang": 1.947, "bond_order": 0.46, "charge": -0.77, "hydrogen_bonds_accepted": 0, "angle_from_the_leaving_atom": 92}, {"atoms": "Si2–N3", "group": "NH₃", "length_ang": 1.963, "bond_order": 0.46, "charge": -0.77, "hydrogen_bonds_accepted": 0, "angle_from_the_leaving_atom": 91}, {"atoms": "Si2–N4", "group": "NH₃", "length_ang": 1.865, "bond_order": 0.54, "charge": -0.8, "hydrogen_bonds_accepted": 0, "angle_from_the_leaving_atom": 119}, {"atoms": "Si2–O11", "group": "OH", "length_ang": 1.634, "bond_order": 0.78, "charge": -0.96, "hydrogen_bonds_accepted": 0, "angle_from_the_leaving_atom": 127}]}], "net_reaction": {"about": "That bond's reaction with the neutral reagent, between separate molecules in the continuum with no explicit water, each at 1 mol/L but for water, which is pure. The form of N[Si](N)(N)OP(=O)(O)O that is used has NH₃(Si) and O(P) in place of the named form's NH₂(Si) and OH(P), since none was found that is clearly lower by ωB97M-V. Against eight measured equilibria, ωB97M-V's net reactions are 28 kJ/mol (109%) too favourable for the four in which HF replaces a borate's OH, and 6 (47%) off on average for the rest.", "smiles": "N[Si](N)(N)N + O=P(O)(O)O >> N + N[Si](N)(N)OP(=O)(O)O", "free_energy_at_25_C_kJ_per_mol": {"ωB97M-V": -85.9, "PBE0-D3(BJ)": -88.6, "r²SCAN-D4": -91.3, "LC-ωPBE-D3(BJ)": -91.4, "CCSD(T)": -85.3, "ωB97M-V in C-PCM": -76.3}, "energy_without_thermal_terms_by_ωB97M-V_kJ_per_mol": -102.6}, "other_saddles_or_held_points": {"about": "These are the structures' own B3LYP-D4 energies, with no thermal terms, above the reactants' complex. None is on the paths above.", "list": [{"between": ["intermediate 6", "an adduct"], "is_a_saddle": true, "energy_kJ_per_mol": -72.4, "changing_bonds_ang": ["N–H 1.42", "O–H 1.13"]}, {"between": ["intermediate 8", "intermediate 3"], "is_a_saddle": true, "energy_kJ_per_mol": -48.1, "changing_bonds_ang": ["N–H 1.26", "O–H 1.25"]}, {"between": ["the products' complex", "intermediate 5"], "is_a_saddle": true, "energy_kJ_per_mol": -23.5, "changing_bonds_ang": ["Si–N 3.10"]}, {"between": ["intermediate 8", "an adduct"], "is_a_saddle": true, "energy_kJ_per_mol": -11.4, "changing_bonds_ang": ["Si–O 2.54"]}, {"between": ["intermediate 3", "an adduct"], "is_a_saddle": true, "energy_kJ_per_mol": -1.5, "changing_bonds_ang": ["N–H 1.49", "O–H 1.09"]}, {"between": ["intermediate 7", "intermediate 3"], "is_a_saddle": true, "energy_kJ_per_mol": 1.5, "changing_bonds_ang": ["N–H 1.52", "N–H 1.50", "O–H 1.08", "O–H 1.07"]}]}, "starts_in_the_search": 9136, "series": ["Si–NH₂, with NH₂ or OH on the centre, in which what changes is the number of OH groups on the centre", "Si–NH₂, with NH₂ or F on the centre, in which what changes is the number of F groups on the centre", "Si–NH₂, with NH₂ or NHSiH₃ on the centre, in which what changes is the number of NHSiH₃ groups on the centre", "Si(NH₂)₃ bound to N, in which what changes is the group that leaves", "Si(NH₂)₃–NH₂ with each etchant"], "structures_ang": {"the separate cluster": ["N -1.198 -1.166 0.421", "Si 0.000 -0.001 -0.001", "N 0.064 1.573 0.702", "N -0.334 0.322 -1.661", "N 1.466 -0.730 0.536", "H -1.166 -1.616 1.333", "H -2.162 -1.032 0.125", "H -0.646 2.262 0.464", "H 0.356 1.682 1.670", "H -0.529 -0.448 -2.296", "H 0.169 1.063 -2.143", "H 2.333 -0.197 0.517", "H 1.647 -1.711 0.332"], "the reactants' complex": ["N -0.248 2.782 -3.065", "Si -0.234 1.701 -1.763", "N -1.620 0.805 -1.247", "N 1.034 0.608 -1.930", "N -0.031 2.806 -0.305", "O 0.535 1.139 1.775", "P 0.178 -0.324 1.775", "O 1.192 -1.022 0.746", "O 0.172 -1.042 3.095", "O -1.271 -0.543 1.130", "O 0.803 -3.646 0.544", "O -0.263 -3.697 3.049", "H -0.203 2.436 -4.021", "H -0.758 3.663 -3.019", "H -2.458 1.351 -1.030", "H -1.897 0.046 -1.875", "H 1.904 0.876 -2.385", "H 1.171 -0.137 -1.246", "H 0.745 3.468 -0.422", "H -0.864 3.368 -0.085", "H 0.182 2.214 0.553", "H 1.068 -2.014 0.648", "H -1.398 -0.059 0.254", "H 0.446 -3.811 1.455", "H 1.634 -4.144 0.501", "H 0.290 -4.106 3.732", "H -0.109 -2.716 3.138"], "saddle 1": ["N -1.512 0.471 -0.406", "Si -0.087 1.266 0.120", "N 1.218 0.959 -0.952", "N 0.467 1.388 1.712", "N -0.606 3.041 -0.177", "O 2.180 -1.598 -0.629", "P 0.989 -2.432 0.058", "O 0.130 -3.005 -1.173", "O 0.150 -1.449 0.842", "O 1.573 -3.610 0.766", "O -1.005 -1.108 -2.692", "O -0.473 -1.591 3.452", "H -1.679 -0.422 0.059", "H -2.376 1.011 -0.452", "H 0.996 0.922 -1.949", "H 2.058 1.523 -0.814", "H 0.022 2.032 2.365", "H 0.768 0.538 2.184", "H 0.176 3.698 -0.057", "H -0.964 3.189 -1.130", "H 1.893 -0.645 -0.770", "H -0.280 -2.300 -1.753", "H -1.350 3.357 0.462", "H -0.346 -0.683 -3.262", "H -1.210 -0.438 -1.989", "H -0.234 -1.586 2.489", "H -0.496 -2.528 3.696"], "intermediate 1": ["N -0.905 1.473 1.092", "Si -1.303 -0.019 -0.104", "N -2.981 0.163 0.151", "N -0.358 0.706 -1.376", "N -1.634 -1.580 -1.261", "O 1.841 -1.961 0.516", "P 0.956 -1.210 1.618", "O 1.508 0.178 1.862", "O 0.822 -2.129 2.788", "O -0.479 -1.061 0.930", "O 2.286 -0.317 -1.507", "O 3.441 1.333 0.402", "H 0.086 1.401 1.379", "H -1.451 1.423 1.958", "H -3.691 -0.416 -0.288", "H -3.390 0.894 0.724", "H -0.170 1.706 -1.326", "H -0.606 0.477 -2.338", "H -0.755 -1.987 -1.597", "H -2.116 -2.327 -0.750", "H 1.366 0.058 -1.504", "H 2.731 0.945 0.982", "H -2.202 -1.377 -2.091", "H 2.046 -1.390 -0.290", "H -1.067 2.403 0.694", "H 3.220 2.273 0.323", "H 2.803 0.342 -0.987"], "saddle 2": ["N -0.429 1.962 0.824", "Si -1.135 0.412 0.070", "N -2.781 0.416 0.408", "N -0.637 0.653 -1.538", "N -1.542 -2.218 -1.281", "O 1.652 -1.942 0.180", "P 0.929 -1.522 1.429", "O 1.791 -0.444 2.242", "O 0.497 -2.572 2.396", "O -0.382 -0.684 1.003", "O 2.215 0.037 -1.577", "O 2.413 1.596 0.608", "H 0.611 1.994 0.756", "H -0.659 2.030 1.823", "H -3.473 0.575 -0.320", "H -3.174 -0.048 1.223", "H -0.628 1.606 -1.904", "H -1.002 -0.003 -2.226", "H -0.609 -2.635 -1.303", "H -2.028 -2.644 -0.490", "H 1.276 0.296 -1.719", "H 2.116 0.319 1.687", "H -2.026 -2.537 -2.123", "H 2.116 -0.755 -0.988", "H -0.791 2.819 0.388", "H 3.189 2.169 0.694", "H 2.493 1.119 -0.263"], "the products' complex": ["N 1.684 1.032 1.259", "Si -0.239 0.761 1.228", "N -0.013 -0.918 1.443", "N -2.181 0.470 1.131", "N 0.041 -2.294 -1.472", "O -1.583 -0.167 -1.609", "P -0.760 1.125 -1.765", "O -1.570 2.296 -2.277", "O -0.295 1.523 -0.252", "O 0.539 0.883 -2.534", "O -0.359 1.834 2.500", "O 2.311 -0.506 -1.184", "H 2.123 0.523 0.472", "H 2.134 0.720 2.125", "H 0.896 -1.362 1.530", "H 0.036 -2.843 -2.337", "H -2.349 0.018 0.216", "H -2.715 1.344 1.123", "H 0.981 -1.879 -1.327", "H -0.663 -1.483 -1.533", "H -0.190 -2.904 -0.683", "H 1.920 2.021 1.145", "H -2.580 -0.119 1.868", "H -1.237 2.027 2.858", "H -0.769 -1.594 1.497", "H 1.700 0.066 -1.747", "H 3.141 -0.576 -1.677"], "saddle 3": ["N -0.409 -0.479 -1.417", "Si -0.090 -1.296 0.076", "N 0.259 -2.955 -0.054", "N -1.844 -1.296 0.700", "N 0.546 -0.342 1.382", "O -1.205 2.142 -1.208", "P -1.421 2.474 0.350", "O -2.331 1.430 0.954", "O -1.800 3.914 0.459", "O 0.050 2.287 0.988", "O 2.220 -0.849 -0.801", "O 2.301 1.897 -0.759", "H 0.108 -0.514 2.290", "H 0.367 -0.452 -2.078", "H 0.187 -3.548 0.772", "H 1.041 -3.251 -0.634", "H -2.152 -0.293 0.824", "H -2.500 -1.747 0.051", "H 2.941 -1.202 -0.258", "H 1.512 2.172 -0.246", "H 1.557 -0.378 1.507", "H -1.224 -0.847 -1.913", "H -1.963 -1.769 1.604", "H -0.903 1.188 -1.332", "H 0.247 1.308 1.185", "H 2.342 0.135 -0.798", "H 2.166 2.273 -1.642"], "intermediate 2": ["N 0.074 0.056 -1.390", "Si 0.687 -0.678 0.092", "N 0.710 -2.375 0.305", "N 2.509 -0.721 -0.692", "N 1.233 0.454 1.325", "O -1.910 1.788 0.911", "P -1.105 2.953 0.356", "O 0.306 2.992 1.114", "O -1.720 4.312 0.421", "O -0.735 2.633 -1.170", "O -1.018 -0.584 0.851", "O -2.842 -2.175 -0.206", "H 0.820 0.283 2.243", "H 0.665 0.000 -2.219", "H -0.001 -2.872 0.833", "H 1.503 -2.968 0.079", "H 3.211 -1.081 -0.035", "H 2.562 -1.317 -1.525", "H 0.713 2.060 1.181", "H -2.651 -2.350 -1.142", "H 2.241 0.542 1.459", "H -0.854 -0.276 -1.659", "H 2.835 0.208 -0.981", "H -1.720 -1.178 0.449", "H -0.383 1.682 -1.282", "H -1.409 0.377 0.891", "H -3.722 -1.764 -0.208"], "saddle 4": ["N -0.024 -0.815 -1.307", "Si 0.407 -1.564 0.238", "N 0.354 -3.259 0.464", "N 2.298 -1.704 -0.388", "N 0.917 -0.437 1.498", "O -2.153 0.911 0.824", "P -1.263 2.067 0.334", "O 0.056 2.078 1.218", "O -1.908 3.412 0.370", "O -0.791 1.740 -1.146", "O -1.318 -1.358 0.847", "O -1.178 5.411 -1.345", "H 0.443 -0.601 2.388", "H 0.646 -0.905 -2.072", "H -0.429 -3.731 0.905", "H 1.116 -3.896 0.252", "H 2.919 -2.091 0.331", "H 2.393 -2.311 -1.209", "H 0.455 1.133 1.318", "H -1.033 4.986 -2.203", "H 1.917 -0.388 1.695", "H -0.927 -1.133 -1.665", "H 2.695 -0.796 -0.654", "H -1.985 -1.940 0.452", "H -0.436 0.775 -1.240", "H -1.743 -0.251 0.837", "H -1.430 4.669 -0.742"], "intermediate 3": ["N -0.916 -0.973 -1.198", "Si 0.868 -0.251 -0.810", "N 1.596 -1.326 -1.920", "N 2.623 0.511 -0.344", "N 0.268 1.350 -1.229", "O -1.481 2.445 0.544", "P -1.940 1.426 1.691", "O -2.471 0.163 1.044", "O -2.822 2.163 2.644", "O -0.575 1.066 2.473", "O 0.729 -0.656 0.811", "O -1.349 -2.194 1.688", "H 0.963 2.083 -1.371", "H -1.230 -0.791 -2.156", "H 1.075 -1.979 -2.499", "H 2.589 -1.341 -2.134", "H 3.248 -0.203 0.044", "H 3.115 0.935 -1.138", "H 0.067 -1.339 1.085", "H -0.816 2.038 -0.109", "H -0.366 1.381 -2.029", "H -1.610 -0.550 -0.554", "H 2.542 1.237 0.375", "H 0.020 0.486 1.930", "H -0.975 -1.988 -1.064", "H -1.275 -2.332 2.644", "H -1.877 -1.358 1.582"], "saddle 5": ["N -0.659 -1.264 -1.816", "Si 0.837 -0.643 -0.749", "N 0.182 -1.465 0.625", "N 2.238 0.084 0.389", "N 0.354 1.071 -1.116", "O -0.698 2.372 0.762", "P -0.610 1.717 2.171", "O -1.462 0.318 2.031", "O -1.327 2.529 3.216", "O 0.825 1.313 2.481", "O 1.874 -1.316 -1.850", "O -2.894 0.036 -0.448", "H 1.164 1.648 -1.370", "H -0.606 -0.956 -2.792", "H -0.470 -2.235 0.481", "H 0.797 -1.694 1.405", "H 2.840 -0.646 0.787", "H 2.869 0.741 -0.082", "H -0.904 -0.375 1.581", "H -0.157 1.681 -0.191", "H -0.306 1.173 -1.892", "H -1.558 -0.915 -1.428", "H 1.802 0.594 1.201", "H 2.829 -1.246 -1.706", "H -0.715 -2.288 -1.846", "H -2.532 0.221 0.444", "H -3.713 -0.455 -0.288"], "intermediate 4": ["N -2.170 -0.439 0.982", "Si -0.744 -0.987 -0.225", "N -1.725 -2.168 -0.940", "N -0.764 0.740 -0.929", "N 0.711 -1.374 -1.485", "O 1.139 2.077 0.444", "P 2.504 1.368 0.472", "O 3.657 2.290 0.780", "O 2.470 0.077 1.285", "O 2.705 0.778 -1.065", "O 0.241 -1.183 1.064", "O -0.819 1.825 2.301", "H -3.057 -0.174 0.540", "H -2.386 -1.187 1.648", "H -1.424 -2.785 -1.688", "H -2.665 -2.387 -0.621", "H -0.565 0.778 -1.935", "H -1.651 1.239 -0.804", "H 1.492 -0.697 -1.409", "H 1.111 -2.297 -1.287", "H 0.430 -1.386 -2.472", "H -1.839 0.368 1.547", "H -0.013 1.330 -0.442", "H 1.151 -0.731 1.130", "H 2.695 1.474 -1.742", "H -0.455 1.519 3.145", "H -0.030 1.930 1.706"], "saddle 6": ["N -1.590 -0.275 1.388", "Si -0.945 -0.746 -0.353", "N -2.194 -1.485 -1.235", "N -1.433 1.053 -0.835", "N 0.538 -0.470 -1.556", "O 0.290 2.873 0.306", "P 1.445 2.016 0.802", "O 2.376 2.657 1.800", "O 0.952 0.618 1.213", "O 2.307 1.744 -0.593", "O -0.196 -2.094 0.301", "O 2.376 -1.575 1.175", "H -2.416 0.330 1.441", "H -1.791 -1.118 1.933", "H -2.937 -0.992 -1.718", "H -2.317 -2.493 -1.243", "H -1.393 1.211 -1.848", "H -2.398 1.275 -0.567", "H 0.230 -0.219 -2.502", "H 1.209 0.262 -1.260", "H 1.076 -1.337 -1.650", "H -0.795 0.213 1.836", "H -0.818 1.797 -0.396", "H 0.729 -2.025 0.631", "H 3.162 1.319 -0.418", "H 1.956 -0.670 1.275", "H 2.576 -1.869 2.075"], "intermediate 5": ["N -0.529 0.820 -1.624", "Si -0.403 -0.639 -0.328", "N -2.358 -0.641 -0.137", "N -0.177 -1.916 0.971", "N 1.544 -0.555 -0.570", "O 1.896 1.545 1.454", "P 0.597 1.025 2.061", "O 0.876 -0.390 2.744", "O -0.389 0.659 0.873", "O -0.086 1.955 3.022", "O -0.538 -1.704 -1.686", "O 1.564 2.787 -0.917", "H -0.428 0.496 -2.591", "H 0.196 1.543 -1.453", "H -2.674 -0.069 0.652", "H -2.714 -1.589 0.018", "H 0.350 -2.739 0.672", "H -1.040 -2.273 1.384", "H 1.812 -0.344 -1.535", "H 1.987 -1.451 -0.350", "H 1.988 0.157 0.034", "H -1.420 1.322 -1.579", "H 0.496 -1.155 2.088", "H -0.594 -2.639 -1.449", "H -2.851 -0.300 -0.969", "H 1.697 2.419 -0.002", "H 1.198 3.674 -0.782"], "saddle 7": ["N -0.099 -0.939 1.294", "Si 0.297 0.061 -0.203", "N 2.208 -0.308 0.130", "N 0.269 -1.517 -1.387", "N 0.896 1.034 -1.820", "O -0.596 1.003 2.824", "P -0.462 2.184 1.773", "O 0.204 3.381 2.393", "O -1.801 2.434 1.097", "O 0.517 1.555 0.668", "O -1.349 0.317 -0.631", "O -3.131 -1.730 -0.457", "H -0.402 0.042 2.248", "H -0.933 -1.518 1.178", "H 2.476 -1.296 0.054", "H 2.864 0.210 -0.464", "H 1.145 -1.732 -1.875", "H -0.445 -1.402 -2.115", "H 1.572 0.565 -2.434", "H -2.501 -0.966 -0.504", "H 1.314 1.930 -1.554", "H 0.631 -1.552 1.662", "H 0.013 -2.368 -0.876", "H -1.725 1.087 -0.142", "H 2.429 -0.024 1.090", "H -3.473 -1.708 0.449", "H 0.082 1.258 -2.400"], "intermediate 6": ["N -0.491 0.921 -1.580", "Si -0.406 -0.558 -0.348", "N -2.356 -0.536 -0.144", "N -0.231 -2.004 0.935", "N 1.527 -0.572 -0.577", "O 0.061 1.966 2.988", "P 0.725 0.916 2.120", "O 1.987 1.429 1.396", "O -0.337 0.577 0.940", "O 0.998 -0.415 2.828", "O -0.574 -1.628 -1.682", "O 1.575 2.812 -0.821", "H -0.381 0.629 -2.556", "H 0.241 1.633 -1.374", "H -2.662 0.138 0.565", "H -2.747 -1.444 0.127", "H 0.288 -2.815 0.584", "H -1.117 -2.372 1.292", "H 1.953 -1.478 -0.361", "H 1.982 0.136 0.034", "H 1.798 -0.371 -1.544", "H -1.379 1.431 -1.532", "H 0.284 -1.616 1.765", "H -0.850 -2.534 -1.493", "H -2.834 -0.294 -1.018", "H 1.737 2.367 0.064", "H 1.212 3.683 -0.607"], "saddle 8": ["N 0.148 0.487 1.656", "Si -0.259 -0.628 0.126", "N -0.475 -1.862 -1.389", "N 0.989 0.200 -0.809", "N 1.963 -2.056 0.804", "O -3.385 1.134 -1.847", "P -2.114 1.438 -1.119", "O -0.916 1.541 -2.188", "O -1.695 0.178 -0.228", "O -2.112 2.667 -0.241", "O -0.868 -1.822 1.142", "O 0.266 3.282 0.825", "H -0.616 0.439 2.337", "H 0.991 0.175 2.150", "H -0.462 -1.401 -2.305", "H -0.061 1.172 -1.787", "H 1.651 0.787 -0.303", "H 0.128 3.930 1.531", "H 2.317 -2.422 -0.083", "H -1.376 -2.344 -1.314", "H 2.033 -2.824 1.478", "H 0.281 1.491 1.426", "H 1.522 -0.350 -1.482", "H -0.188 -2.403 1.505", "H 0.242 -2.594 -1.415", "H 2.633 -1.346 1.107", "H -0.635 3.131 0.426"], "intermediate 7": ["N -2.124 -1.662 0.849", "Si -1.100 -0.493 0.141", "N -1.329 1.246 0.287", "N -2.170 -0.506 -1.512", "N 0.034 -0.434 1.743", "O 2.380 1.008 0.695", "P 2.179 1.905 -0.509", "O 0.849 2.770 -0.297", "O 3.283 2.833 -0.896", "O 1.853 0.978 -1.789", "O 0.197 -0.958 -0.815", "O 2.586 -1.646 0.318", "H -2.948 -2.048 0.398", "H -2.005 -2.022 1.791", "H 2.688 -0.666 0.443", "H -2.074 1.664 -0.272", "H -2.177 -1.435 -1.945", "H -1.786 0.132 -2.217", "H 0.396 -1.354 2.013", "H 0.860 0.166 1.561", "H -0.445 -0.061 2.568", "H 0.032 2.200 -0.092", "H -3.150 -0.236 -1.373", "H 1.199 0.264 -1.571", "H 0.997 -1.353 -0.387", "H 3.221 -1.884 -0.375", "H -1.445 1.592 1.241"], "intermediate 8": ["N 2.098 1.174 0.198", "Si 0.182 1.119 0.542", "N -1.731 0.895 0.920", "N 0.415 -0.611 1.200", "N 0.282 2.420 1.622", "O -2.458 -1.669 -0.380", "P -1.385 -1.955 -1.613", "O -1.893 -3.120 -2.423", "O -1.392 -0.610 -2.333", "O -0.046 -2.232 -0.907", "O -0.087 1.206 -1.066", "O 2.351 -1.168 -1.568", "H 2.349 0.391 -0.439", "H 2.347 2.037 -0.296", "H -1.967 0.849 1.917", "H -2.120 0.040 0.483", "H 1.357 -0.808 1.555", "H -0.225 -0.852 1.965", "H -0.516 2.821 2.108", "H -2.537 -2.418 0.232", "H 1.137 2.936 1.806", "H 2.709 1.120 1.021", "H 0.233 -1.318 0.413", "H 1.457 -1.582 -1.436", "H -2.260 1.683 0.532", "H 2.352 -0.867 -2.489", "H -0.651 0.519 -1.565"]}, "run_times": ["search by a learned potential (OrbMol-v2) plus a model of solvation (27 atoms): 825 s on 32 vCPUs (Intel Xeon).", "convergence of saddles, with the descents to their ends, by B3LYP-D4 in C-PCM water, in PySCF, 18 runs (27 atoms): 151 to 3,547 s each on 8 vCPUs (AMD EPYC, Intel Xeon).", "relaxation of the lowest candidates by B3LYP-D4 in C-PCM water, in PySCF, 12 runs (17 to 27 atoms): 192 to 550 s each on 8 vCPUs (AMD EPYC, Intel Xeon).", "vibrations by B3LYP-D4 in C-PCM water, in PySCF, 21 runs (14 to 27 atoms): 88 to 1,074 s each on 16 vCPUs (AMD EPYC, Intel Xeon).", "def2-TZVPD single points in PySCF, in four functionals in SMD water, and in ωB97M-V also in C-PCM and a vacuum, 28 runs (4 to 27 atoms): 14 to 1,370 s each on 4 vCPUs (AMD EPYC, Intel Xeon).", "search by a learned potential (OrbMol-v2) plus a model of solvation, 6 runs (13 to 17 atoms): 94 to 445 s each on 16 vCPUs (AMD EPYC, Intel Xeon).", "relaxation of the lowest candidates by B3LYP-D4 in C-PCM water, in PySCF, 5 runs (4 to 14 atoms): 19 to 160 s each on 4 vCPUs (AMD EPYC, Intel Xeon).", "vibrations by B3LYP-D4 in C-PCM water, in PySCF, 3 runs (4 to 13 atoms): 12 to 189 s each on 4 vCPUs (AMD EPYC).", "search by a learned potential (OrbMol-v2) plus a model of solvation, 2 runs (4 to 8 atoms): 14 to 161 s each on 4 vCPUs (AMD EPYC)."]}